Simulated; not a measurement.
{"formula": "Sr3ZnSb2O9", "space_group": "P-3m1", "property": "spin–orbit splittings at the band edges", "method": {"name": "r²SCAN with spin–orbit coupling", "program": "dft", "known_error": "In our tests on 11 semiconductors with no atom heavier than tellurium, r²SCAN's split-off energies were typically 5% under the measured ones (in Carrier and Wei, arXiv:cond-mat/0403409), while its gaps are usually too narrow, and its spin splittings have had only one test against measurement (Sakano et al., arXiv:1205.3005)."}, "notes": ["The bands, and so the gap, were made self-consistent with spin–orbit coupling, with no atom moved.", "The crystal has an inversion, which with time reversal keeps every level twofold, so no band's spins are split.", "The remaining notes are on the crystal's structure and ground state.", "The gap of an oxide of Zn, Cd, In or tetravalent Sn in r²SCAN is often half the real one."], "values": {"r²SCAN_gap_without_the_coupling_eV": 1.53, "r²SCAN_gap_with_the_coupling_eV": 1.52, "valence_top_at": "A", "conduction_bottom_at": "Γ", "valence_spin_splitting_meV": 0, "valence_spin_splitting_coefficient_α_eV_Å": 0, "conduction_spin_splitting_meV": 0, "conduction_spin_splitting_coefficient_α_eV_Å": 0}, "structure": {"cell": {"a": 5.648, "c": 6.961}, "sites": [["Sr", "1a", 0, 0, 0], ["Sr", "2d", "1/3", "2/3", 0.3504], ["Zn", "1b", 0, 0, 0.5], ["Sb", "2d", "1/3", "2/3", 0.8281], ["O", "3e", 0.5, 0, 0], ["O", "6i", 0.1691, 0.8309, 0.6753]], "relaxed_in": "r²SCAN", "starting_structure": "a calculated one, made by putting other elements into a structure from the Materials Project or the Crystallography Open Database and relaxing it with the learned potential PET-OMat"}, "ground_state": {"method": "r²SCAN", "program": "dft", "energy_above_hull_meV_per_atom": 21, "magnetic_order": "none"}, "notes_on_the_results": {"notes": ["Without the coupling, neither edge is a threefold level that lies clear of the other bands, so no split-off energy is given."]}, "run_times": {"this_property": ["r²SCAN+SOC single point with band energies (15 atoms, 4×4×4 k-mesh, with a search for the band edges over many further k-points): 11 s on 16 vCPUs (AMD EPYC)."]}}